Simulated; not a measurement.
{"formula": "La2Rh4Sn3Sb", "space_group": "P-4m2", "property": "plasma frequency and Fermi velocity", "method": {"name": "r²SCAN", "program": "The DFT code and BoltzTraP2 26.3.1", "known_error": "In our tests on 28 metals, its plasma frequencies missed the measured ones by 13% in the median and were mostly too high, most of all in the magnets Fe and FeSn, at 1.7 and 2.6 times the measured."}, "notes": ["BoltzTraP2 interpolated the bands from 605 irreducible k-points. The sums over the Fermi surface are at 300 K, without spin–orbit coupling. The plasma frequency is Drude's, unscreened. All electrons are taken to have one mean free path λ, which isn't calculated. Correlations that make electrons heavier are left out."], "structure": {"cell": {"a": 4.553, "c": 10.537}, "sites": [["La", "2g", 0, 0.5, 0.2496], ["Rh", "1a", 0, 0, 0], ["Rh", "1b", 0.5, 0.5, 0], ["Rh", "2g", 0, 0.5, 0.6251], ["Sn", "1c", 0.5, 0.5, 0.5], ["Sn", "2g", 0, 0.5, 0.8724], ["Sb", "1d", 0, 0, 0.5]], "relaxed_in": "r²SCAN", "starting_structure": "a calculated one from the Alexandria database"}, "values": {"plasma_frequency_eV": 3.62, "rms_fermi_velocity_1e5_m_per_s": 4.52, "resistivity_times_mean_free_path_1e-16_ohm_m2": 17.7, "lowest_plasma_frequency_eV": 2.41, "highest_plasma_frequency_eV": 4.1, "resistivity_times_mean_free_path_along_best_axis_1e-16_ohm_m2": 13.6, "resistivity_times_mean_free_path_along_worst_axis_1e-16_ohm_m2": 44.6}, "ground_state": {"method": "r²SCAN", "program": "dft", "energy_above_hull_meV_per_atom": 22, "magnetic_order": "none"}, "notes_on_the_results": {"notes": ["The plasma frequency is 4.10 eV in the ab plane and 2.41 along c, with a root mean square of 3.62. On their own k-mesh, these sums have 0.54 states per eV and atom at the Fermi level.", "The resistivity times λ is 13.6 × 10⁻¹⁶ Ω m² in the ab plane and 44.6 along c, with a harmonic mean of 17.7."]}, "run_times": {"this_property": ["r²SCAN single point with band energies (10 atoms, 196 k-points, bands at 42 k-points): 35 s on 4 vCPUs (Intel Xeon).", "r²SCAN single point with band energies, 6 runs (10 atoms, 196 k-points): from 14 s (bands at 105 k-points) to 39 s (bands at 320 k-points) on 16 vCPUs (AMD EPYC), summing to 2.8 min.", "BoltzTraP2, band interpolation and Boltzmann transport, 4 runs (10 atoms): from 4 s (7 bands, 42 irreducible k-points) to 7 s (8 bands, 605 irreducible k-points) on 4 vCPUs (AMD EPYC), summing to 20 s.", "Together these used 48 vCPU-minutes."]}}